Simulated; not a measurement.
{"formula": "SmPS4", "space_group": "I4_1/acd", "property": "orbital make-up of the electronic states", "method": {"name": "r²SCAN, with Löwdin's projections of the states", "program": "our DFT code", "known_error": "In our tests on 61 crystals, our DFT code and VASP agreed within 0.05 eV on a centre and 1 point on a share nine times in ten, but another choice of orbitals often changes a share by 10 to 60% of itself, and typically moves a centre by 0.1 eV, or by 0.3 for an early metal's d and 0.7 for a metal's p."}, "notes": ["Our DFT code projects the states on free atoms' orbitals, made orthogonal by Löwdin's method, and our own script averages over energy, so counts and shares are approximate.", "A shell's centre is the mean energy of the middle 80% of its filled states, over all its element's atoms, and its marks are the means around their 10% and 90% points. Its count includes its share of the bonds, so a formally empty shell has one too.", "Energies are from the valence-band top, and states are counted down to −17 eV. A shell may have gaps between its marks, so its centre is a mean and needn't be a level. Weight in a distant band can pull a mark far out, and the centre too.", "The shares of the highest filled and the lowest empty state are means over any states that are degenerate with them. Those within 0.3 eV can differ, since a flatter band nearby can outweigh that state.", "The rest of the states lies in shells that aren't named, such as most elements' outer s, or in no orbital, as between the atoms. Most metals' empty p shells aren't projected on, so their neighbours' counts and shares take in part of that weight.", "The d shell of Sm is wide enough to take in part of the neighbours' states, so its weight in the filled states can be too high.", "The remaining notes are on the crystal's structure and ground state.", "Sm is calculated as trivalent, with its 4f electrons held in the core, so their moment and levels are left out. Its PAW file is pslibrary's, regenerated with an added f projector that was set by agreement with VASP.", "Sm's empty 4f level may really lie below the conduction band, and narrow the gap.", "The gap in r²SCAN is usually too narrow, unless a real 4f level lies inside it."], "caution": "The crystal's structure or ground state is in some doubt; see the notes after the results.", "structure": {"origin_choice": 2, "cell": {"a": 10.862, "c": 19.284}, "sites": [["Sm", "8a", 0, 0.25, 0.375], ["Sm", "8b", 0, 0.25, 0.125], ["P", "16e", 0.0377, 0, 0.25], ["S", "32g", 0.0666, 0.0027, 0.8378], ["S", "32g", 0.0906, 0.1131, 0.0024]], "relaxed_in": "r²SCAN", "starting_structure": "a calculated one from the Materials Project"}, "values": {"filled_shells": {"Sm 5d": {"electrons_per_atom": 1.7, "centre_eV": null, "lower_mark_eV": null, "upper_mark_eV": -0.7}, "P 3p": {"electrons_per_atom": 2.8, "centre_eV": null, "lower_mark_eV": null, "upper_mark_eV": -4.0}, "S 3p": {"electrons_per_atom": 4.6, "centre_eV": -2.19, "lower_mark_eV": -5.5, "upper_mark_eV": -0.4}}, "shares_within_0.3_eV_of_the_valence_band_top_percent": {"S 3p": 94, "Sm 5d": 4, "the rest": 2}, "shares_within_0.3_eV_of_the_conduction_band_bottom_percent": {"Sm 5d": 50, "S 3p": 22, "P 3p": 2, "the rest": 26}, "shares_of_the_highest_filled_state_percent": {"S 3p": 97, "Sm 5d": 2, "the rest": 1}, "shares_of_the_lowest_empty_state_percent": {"Sm 5d": 51, "S 3p": 21, "P 3p": 2, "the rest": 27}}, "ground_state": {"method": "r²SCAN", "program": "our DFT code", "energy_above_hull_meV_per_atom": 0, "magnetic_order_without_4f_moments": "none"}, "notes_on_the_results": {"notes": ["Part of Sm 5d lies far down, among the s bands, which pull its lower mark down to −11.0 eV, and can pull its centre too, which comes out at −3.02 eV, so neither is given as a value.", "Part of P 3p lies far down, among the s bands, which pull its lower mark down to −12.7 eV, and can pull its centre too, which comes out at −7.51 eV, so neither is given as a value.", "The remaining notes are on the crystal's structure and ground state.", "Learned potentials relaxed some other structures of this formula and put them higher, and DFT didn't calculate them, so one may still be lower."]}, "run_times": {"this_property": ["Our DFT code, r²SCAN single point with density of states (48 atoms, 3×3×3 k-mesh, 6×6×6 k-mesh for the density of states): 83 s on 16 vCPUs (AMD EPYC)."]}}